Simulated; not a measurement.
{"formula": "CsK4I5", "space_group": "Immm", "property": "refractive index and optical absorption", "method": {"name": "r²SCAN+rVV10 by independent particles, moved to HSE06's gap, without excitons, local fields, phonons or spin–orbit coupling", "program": "dft", "known_error": "In our tests on 54 crystals with direct gaps over 1.2 eV, it missed the refractive index measured below the gap by 3% on average, while Abbe numbers were about a quarter too high, and absorption near the edge was often only half the measured."}, "notes": ["The onsets rest on HSE06's gap, which is too narrow in such halides, and leave out excitons, which lower a real edge and so take back part of that error. In our tests on five, that gap lay from 1.5 eV under the measured edge of absorption to 0.3 above it.", "The remaining notes are on the crystal's structure and ground state.", "The gap of a halide in r²SCAN+rVV10 is typically 25 to 35% too narrow, by our tests.", "With spin–orbit coupling a gap in r²SCAN+rVV10 is usually too narrow, so it needn't be nearer the real one than the gap without."], "caution": "Some of these results are doubtful; see the notes after them.", "structure": {"cell": {"a": 5.022, "b": 7.202, "c": 25.351}, "sites": [["Cs", "2a", 0, 0, 0], ["K", "4i", 0, 0, 0.2054], ["K", "4i", 0, 0, 0.3986], ["I", "2d", 0.5, 0, 0.5], ["I", "4j", 0.5, 0, 0.1106], ["I", "4j", 0.5, 0, 0.302]], "relaxed_in": "r²SCAN+rVV10", "starting_structure": "a calculated one from the Alexandria database"}, "values": {"refractive_index_at_long_wavelengths": 1.72, "electronic_permittivity": 2.95, "refractive_index_at_589_nm": 1.76, "refractive_index_at_589_nm_by_polarisation": {"along a": 1.75, "along b": 1.76, "along c": 1.76}, "birefringence_at_long_wavelengths": 0.003, "birefringence_at_589_nm": 0.003, "abbe_number": 27, "onset_of_direct_absorption_at_1_per_μm_eV": 4.96, "onset_above_band_gap_eV": 0.03, "onset_of_direct_absorption_at_10_per_μm_eV": 5.66, "direct_absorption_at_589_nm_per_μm": 0, "efficiency_of_an_ideal_solar_cell_0.5_μm_thick_by_direct_absorption_percent": 0.0}, "ground_state": {"method": "r²SCAN+rVV10", "program": "dft", "energy_above_hull_meV_per_atom": 21, "magnetic_order": "none"}, "notes_on_the_results": {"notes": ["Every transition is moved up by 0.48 eV, which makes the least direct gap 4.94 eV, as in HSE06. That is also its band gap.", "The transition across r²SCAN+rVV10's least direct gap, at Γ, is allowed: its Kane energy 2|p|²/m is 7.52 eV, as a mean over polarisations (6.5 along a, 7.9 along b and 8.1 along c). That is summed over the 3 transitions within about 0.03 eV of the lowest.", "The polarisations' onsets lie close together: their spread, from where one reaches 1 per μm to where all do, is 0.02 eV.", "Up to 12 eV, the mean ε₂, smoothed by 0.1 eV, has peaks of 5.4 at 6.9 eV and 5.0 at 8.8 eV.", "Spin–orbit coupling, which is left out, narrows the least direct gap by 0.34 eV, and may move the onsets by as much."]}, "run_times": {"this_property": ["HSE06 single point with band energies (10 atoms, 15 k-points, bands at 5 k-points): 19 s on 16 vCPUs (Intel Xeon).", "r²SCAN+rVV10 single point with independent-particle optics (10 atoms, 40 k-points, 20-point k-mesh for the optics, 141 bands, k·p interpolation between the k-points): 76 s on 4 vCPUs (Intel Xeon).", "r²SCAN+rVV10 single point with independent-particle optics (10 atoms, 40 k-points, 1 k-point for the optics, 34 empty bands): 43 s on 4 vCPUs (Intel Xeon).", "Together these used 13 vCPU-minutes."]}}